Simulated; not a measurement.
{"formula": "Ti5Nb2Pt", "space_group": "I4/mmm", "property": "orbital make-up of the electronic states", "method": {"name": "r²SCAN, with Löwdin's projections of the states", "program": "our DFT code", "known_error": "In our tests on 61 crystals, our DFT code and VASP agreed within 0.05 eV on a centre and 1 point on a share nine times in ten, but another choice of orbitals often changes a share by 10 to 60% of itself, and typically moves a centre by 0.1 eV, or by 0.3 for an early metal's d and 0.7 for a metal's p."}, "notes": ["Our DFT code projects the states on free atoms' orbitals, made orthogonal by Löwdin's method, and our own script averages over energy, so counts and shares are approximate.", "A shell's centre is the mean energy of the middle 80% of its filled states, over all its element's atoms, and its marks are the means around their 10% and 90% points. Its count includes its share of the bonds, so a formally empty shell has one too.", "Energies are from the Fermi level, and states are counted down to −12 eV, or −17 for Ti 3d and Nb 4d. A shell may have gaps between its marks, so its centre is a mean and needn't be a level. Weight in a distant band can pull a mark far out, and the centre too.", "Densities of states are of both spins, and are converged to about 5%, except beside narrow peaks and in dips. Those at the Fermi level are averaged over about 0.1 eV, so beside a steep edge they take in its tail.", "The rest of the states lies in shells that aren't named, such as most elements' outer s, or in no orbital, as between the atoms. Most metals' empty p shells aren't projected on, so their neighbours' counts and shares take in part of that weight.", "These states are calculated without spin–orbit coupling, which would split Pt 5d.", "The remaining notes are on the crystal's structure and ground state.", "r²SCAN can give a metal moments that are too large, or that the real one lacks, and can choose the wrong order."], "caution": "The crystal's structure or ground state is in some doubt; see the notes after the results.", "values": {"filled_shells": {"Ti 3d": {"electrons_per_atom": 2.9, "centre_eV": -1.3, "lower_mark_eV": -3.4, "upper_mark_eV": -0.2}, "Nb 4d": {"electrons_per_atom": 4.6, "centre_eV": -1.48, "lower_mark_eV": -3.4, "upper_mark_eV": -0.3}, "Pt 5d": {"electrons_per_atom": 8.8, "centre_eV": -4.08, "lower_mark_eV": -4.5, "upper_mark_eV": -2.7}}, "states_at_the_fermi_level_per_eV_per_atom": 1.26, "mean_states_per_eV_per_atom_in_ranges_from_the_fermi_level": {"−1.5 to 0 eV": 1.33, "−0.3 to 0 eV": 1.45, "0 to 0.3 eV": 1.01, "0 to 1.5 eV": 1.0}, "shares_at_the_fermi_level_percent": {"Ti 3d": 58, "Nb 4d": 24, "Pt 5d": 2, "the rest": 16}, "states_at_the_fermi_level_per_eV_per_atom_of_its_element": {"Ti 3d": 1.17, "Nb 4d": 1.22, "Pt 5d": 0.17}}, "structure": {"cell": {"a": 6.448, "c": 6.399}, "sites": [["Ti", "2a", 0, 0, 0], ["Ti", "8f", 0.25, 0.25, 0.25], ["Nb", "4c", 0, 0.5, 0], ["Pt", "2b", 0, 0, 0.5]], "relaxed_in": "r²SCAN", "starting_structure": "a calculated one from the Alexandria database"}, "ground_state": {"method": "r²SCAN", "program": "our DFT code", "energy_above_hull_meV_per_atom": 84, "magnetic_order": "antiferromagnetic"}, "notes_on_the_results": {"notes": ["Within 1.5 eV of the Fermi level the density of states, per eV and atom and averaged over about 0.1 eV, is highest (1.96) at −0.90 eV. It stays above half of that from −1.18 to +0.13 eV. Within 1.5 eV of the Fermi level it is lowest (0.58) at the lower end of that range.", "The remaining notes are on the crystal's structure and ground state.", "In its magnetic order, a distortion shifts atoms by up to 0.01 Å, which is averaged out in the structure that is given."]}, "run_times": {"this_property": ["Our DFT code, r²SCAN single point with density of states (32 atoms, 108 k-points, 600-point k-mesh for the density of states, spin-polarised): 4.1 min on 16 vCPUs (Intel Xeon)."]}}